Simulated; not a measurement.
{"formula": "Rb3LiCu2Cl8", "space_group": "C2/m", "property": "band gap", "method": {"name": "HSE06, without phonons or spin–orbit coupling", "program": "dft", "known_error": "In our tests on 44 magnetic insulators of 3d metals, HSE06 missed the measured gap, mostly an edge of absorption, by 0.7 eV on average, and was usually too wide."}, "notes": ["Whether the gap is direct is judged in the zone of the magnetic cell, which is twice as large as the crystal's primitive cell and folds its bands.", "The remaining notes are on the crystal's structure and ground state.", "r²SCAN+rVV10 can choose the wrong magnetic order, or give one to a crystal that really has none."], "caution": "The crystal's structure or ground state is in some doubt; see the notes after the results.", "values": {"band_gap_eV": 2.19, "gap_type": "indirect, but nearly direct", "least_direct_gap_eV": 2.21, "sizes_of_the_largest_moments_within_atomic_spheres_μB": {"Cu": 0.69}}, "structure": {"cell": {"a": 11.825, "b": 7.052, "c": 8.963, "beta": 95.02}, "sites": [["Rb", "2a", 0, 0, 0], ["Rb", "4i", 0.3472, 0, 0.6289], ["Li", "2c", 0, 0, 0.5], ["Cu", "4i", 0.3185, 0, 0.2131], ["Cl", "4i", 0.1629, 0, 0.3324], ["Cl", "4i", 0.3481, 0, 0.9784], ["Cl", "8j", 0.0926, 0.2369, 0.6863]], "relaxed_in": "r²SCAN+rVV10", "starting_structure": "a calculated one from the Alexandria database"}, "ground_state": {"method": "r²SCAN+rVV10", "program": "dft", "energy_above_hull_meV_per_atom": 72, "band_gap_eV": 0.32, "magnetic_order": "antiferromagnetic"}, "notes_on_the_results": {"notes": ["The remaining notes are on the crystal's structure and ground state.", "The crystal's relaxation began in space group P-3m1 with 14 atoms in the primitive cell, and didn't keep that symmetry.", "Against the structure on which the magnetic orders were first compared, the lowest one's relaxation strains the crystal by up to 5.3% and shifts atoms by up to 0.20 Å."]}, "run_times": {"this_property": ["HSE06 single point with band energies (28 atoms, 12 k-points, bands at 8 k-points, spin-polarised): 69 s on 32 vCPUs (Intel Xeon)."]}}